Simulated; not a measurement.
{"formula": "C16H13BrN2O5Pd", "space_group": "P-1", "property": "orbital make-up of the electronic states", "method": {"name": "r²SCAN+rVV10, with Löwdin's projections of the states", "program": "our DFT code", "known_error": "In our tests on 61 crystals, our DFT code and VASP agreed within 0.05 eV on a centre and 1 point on a share nine times in ten, but another choice of orbitals often changes a share by 10 to 60% of itself, and typically moves a centre by 0.1 eV, or by 0.3 for an early metal's d and 0.7 for a metal's p."}, "notes": ["Our DFT code projects the states on free atoms' orbitals, made orthogonal by Löwdin's method, and our own script averages over energy, so counts and shares are approximate.", "A shell's centre is the mean energy of the middle 80% of its filled states, over all its element's atoms, and its marks are the means around their 10% and 90% points. Its count includes its share of the bonds, so a formally empty shell has one too.", "Energies are from the valence-band top, and states are counted down to −12 eV. A shell may have gaps between its marks, so its centre is a mean and needn't be a level. Weight in a distant band can pull a mark far out, and the centre too.", "The shares of the highest filled and the lowest empty state are means over any states that are degenerate with them. Those within 0.3 eV can differ, since a flatter band nearby can outweigh that state.", "The rest of the states lies in shells that aren't named, such as most elements' outer s, or in no orbital, as between the atoms. Most metals' empty p shells aren't projected on, so their neighbours' counts and shares take in part of that weight.", "These states are calculated without spin–orbit coupling, which would split Br 4p.", "The remaining notes are on the crystal's structure and ground state.", "In a crystal of molecules, the gap in r²SCAN+rVV10 was typically 35 to 45% narrower than by G₀W₀ in our tests."], "caution": "Some of these results are doubtful; see the notes after them.", "values": {"filled_shells": {"N 2p": {"electrons_per_atom": 3.5, "centre_eV": -5.51, "lower_mark_eV": -9.8, "upper_mark_eV": -2.6}, "H 1s": {"electrons_per_atom": 0.7, "centre_eV": -5.99, "lower_mark_eV": -10.1, "upper_mark_eV": -3.4}, "Pd 4d": {"electrons_per_atom": 8.8, "centre_eV": -1.9, "lower_mark_eV": -5.0, "upper_mark_eV": -0.5}, "C 2p": {"electrons_per_atom": 2.5, "centre_eV": -5.59, "lower_mark_eV": -9.8, "upper_mark_eV": -1.6}, "O 2p": {"electrons_per_atom": 4.1, "centre_eV": -5.45, "lower_mark_eV": -9.1, "upper_mark_eV": -2.2}, "Br 4p": {"electrons_per_atom": 5.6, "centre_eV": -0.96, "lower_mark_eV": -2.5, "upper_mark_eV": -0.3}}, "shares_within_0.3_eV_of_the_valence_band_top_percent": {"C 2p": 58, "Pd 4d": 12, "Br 4p": 11, "O 2p": 10, "N 2p": 7, "H 1s": 1, "the rest": 1}, "shares_within_0.3_eV_of_the_conduction_band_bottom_percent": {"C 2p": 69, "N 2p": 13, "O 2p": 10, "Pd 4d": 2, "the rest": 5}, "shares_of_the_highest_filled_state_percent": {"C 2p": 63, "O 2p": 13, "Pd 4d": 10, "N 2p": 7, "Br 4p": 5, "H 1s": 1, "the rest": 1}, "shares_of_the_lowest_empty_state_percent": {"C 2p": 70, "N 2p": 14, "O 2p": 9, "Pd 4d": 2, "H 1s": 1, "the rest": 4}}, "structure": {"cell": {"a": 9.356, "b": 10.054, "c": 10.367, "alpha": 107.24, "beta": 114.8, "gamma": 101.21}, "sites": [["N", "2i", 0.154, 0.4642, 0.1669], ["N", "2i", 0.3207, 0.5615, 0.8869], ["H", "2i", 0.0204, 0.3401, 0.3725], ["H", "2i", 0.0568, 0.8797, 0.4384], ["H", "2i", 0.1411, 0.942, 0.3302], ["H", "2i", 0.1367, 0.0235, 0.993], ["H", "2i", 0.2801, 0.9459, 0.5141], ["H", "2i", 0.2252, 0.9508, 0.7981], ["H", "2i", 0.3224, 0.1325, 0.7069], ["H", "2i", 0.3391, 0.2326, 0.4376], ["H", "2i", 0.3826, 0.7755, 0.8778], ["H", "2i", 0.3721, 0.7865, 0.6276], ["H", "2i", 0.4131, 0.16, 0.2301], ["H", "2i", 0.4455, 0.6998, 0.4137], ["H", "2i", 0.4466, 0.107, 0.4613], ["Pd", "2i", 0.243, 0.5558, 0.0421], ["C", "2i", 0.0631, 0.3667, 0.2982], ["C", "2i", 0.0931, 0.6332, 0.3612], ["C", "2i", 0.1022, 0.4927, 0.2769], ["C", "2i", 0.1552, 0.887, 0.408], ["C", "2i", 0.1401, 0.3224, 0.1259], ["C", "2i", 0.179, 0.25, 0.0103], ["C", "2i", 0.1746, 0.1036, 0.9519], ["C", "2i", 0.2295, 0.3509, 0.9567], ["C", "2i", 0.225, 0.063, 0.8417], ["C", "2i", 0.2775, 0.3081, 0.8446], ["C", "2i", 0.2775, 0.1638, 0.788], ["C", "2i", 0.3245, 0.4326, 0.8113], ["C", "2i", 0.37, 0.6603, 0.8316], ["C", "2i", 0.4028, 0.5825, 0.722], ["C", "2i", 0.46, 0.2189, 0.4665], ["C", "2i", 0.4885, 0.7652, 0.6487], ["O", "2i", 0.0452, 0.647, 0.4553], ["O", "2i", 0.0881, 0.2593, 0.2034], ["O", "2i", 0.1455, 0.7404, 0.3241], ["O", "2i", 0.3732, 0.4387, 0.7078], ["O", "2i", 0.4569, 0.6115, 0.6316], ["Br", "2i", 0.2975, 0.8354, 0.1334]], "relaxed_in": "r²SCAN+rVV10", "starting_structure": "a measured one from the Crystallography Open Database"}, "ground_state": {"method": "r²SCAN+rVV10", "program": "our DFT code", "energy_above_hull_meV_per_atom": 300, "magnetic_order": "none"}, "notes_on_the_results": {"notes": ["What a shell has below the lowest energy that is counted, as in the 2s bands of N, O and F, is left out, so its count can be short. That limit may run through a band here, so the marks and centres of H 1s may depend on it.", "The remaining notes are on the crystal's structure and ground state.", "Its volume ends 8% smaller than in the measured structure from which it began. The calculation leaves out thermal and zero-point expansion."]}, "run_times": {"this_property": ["Our DFT code, r²SCAN+rVV10 single point with density of states (76 atoms, 36 k-points, 7×7×7 k-mesh for the density of states): 12 min on 16 vCPUs (Intel Xeon)."]}}